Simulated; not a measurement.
{"formula": "NaPbCu2Cl6", "space_group": "P1", "property": "band gap", "method": {"name": "HSE06, without phonons or spin–orbit coupling", "program": "dft", "known_error": "In our tests on 44 magnetic insulators of 3d metals, HSE06 missed the measured gap, mostly an edge of absorption, by 0.7 eV on average, and was usually too wide."}, "notes": ["The least direct gap is taken within one spin.", "Spin–orbit coupling, which is left out, may narrow or close this gap.", "In our tests on 186 insulators with lead, it took 0.3 eV off the gap in the median, and up to 1.4.", "HSE06's band edges were sought on its k-mesh, at points where the ground state's bands lie at or near their edges, and where its own levels pointed to a narrower gap. So a place that symmetry doesn't fix is usually taken from those bands, and is only rough.", "HSE06 with spin–orbit coupling isn't set up here for magnets.", "Coordinates of k are in the reciprocal axes of the conventional cell.", "The remaining notes are on the crystal's structure and ground state.", "r²SCAN binds monovalent Cu in halides too weakly against divalent Cu and the metal, by 0.3 to 0.5 eV for each Cu atom in our tests against measurement. So it makes the real CuCl, CuBr and CuI unstable, and halides with less Cu too stable.", "Without a U, r²SCAN+rVV10 can turn an insulating oxide or halide with moments into a metal.", "r²SCAN+rVV10 can give a metal moments that are too large, or that the real one lacks, and can choose the wrong order."], "caution": "The crystal's structure or ground state is in some doubt; see the notes after the results.", "structure": {"cell": {"a": 6.659, "b": 6.81, "c": 6.727, "alpha": 62.64, "beta": 60.11, "gamma": 61.14}, "sites": [["Na", "1a", 0, 0, 0], ["Pb", "1a", 0.4221, 0.4209, 0.719], ["Cu", "1a", 0.2102, 0.2018, 0.3625], ["Cu", "1a", 0.7076, 0.7171, 0.8508], ["Cl", "1a", 0.0359, 0.8555, 0.6222], ["Cl", "1a", 0.3778, 0.5808, 0.0815], ["Cl", "1a", 0.4561, 0.0525, 0.5865], ["Cl", "1a", 0.5497, 0.9857, 0.0902], ["Cl", "1a", 0.8938, 0.4399, 0.6163], ["Cl", "1a", 0.9791, 0.3537, 0.1196]], "relaxed_in": "r²SCAN+rVV10", "starting_structure": "a calculated one from the Alexandria database"}, "values": {"band_gap_eV": 0.18, "gap_type": "indirect", "valence_top_at": "near k = (0, 0.13, 0.14)", "conduction_bottom_at": "zone-boundary point k = (0, 0, 0.5)", "least_direct_gap_eV": 0.3, "least_direct_gap_at": "near k = (0.23, 0.22, 0.46)", "band_gap_with_spin_orbit_eV": null, "sizes_of_the_largest_moments_within_atomic_spheres_μB": {"Cu": 0.52}}, "ground_state": {"method": "r²SCAN+rVV10", "program": "dft", "energy_above_hull_meV_per_atom": 39, "band_gap_eV": 0.0, "band_gap_with_spin_orbit_eV": 0.0, "magnetic_order": "ferromagnetic"}, "notes_on_the_results": {"notes": ["Both edges belong to the minority spin.", "The remaining notes are on the crystal's structure and ground state.", "The crystal's relaxation moved far from the starting structure."]}, "run_times": {"this_property": ["HSE06 single point with band energies, 5 runs (10 atoms, 4×4×4 k-mesh, spin-polarised): from 93 s to 2.1 min (both of those: bands at 15 k-points) on 16 vCPUs (Intel Xeon), summing to 8.8 min.", "PBEsol+U single point, 2 runs (10 atoms, 3×3×3 k-mesh, spin-polarised): 17 to 18 s each on 4 vCPUs (Intel Xeon).", "PBEsol+U search for the lowest filling of the orbitals (10 atoms, 3×3×3 k-mesh, spin-polarised, light settings): 40 s on 4 vCPUs (Intel Xeon).", "Together these used 2.4 vCPU-hours."]}}